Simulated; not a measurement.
{"formula": "PtS2", "space_group": "P-3m1", "property": "the gap, split-off energies, and Rashba and valley splittings of an insulator", "method": {"name": "a study of the band edges with spin–orbit coupling, starting from the crystal as relaxed in r²SCAN+rVV10", "program": "dft", "settings": {"functional": "r2SCAN"}, "run_in": "r²SCAN with spin–orbit coupling", "as_run": ["The DFT code calculated the crystal again in r²SCAN with spin–orbit coupling, self-consistently and with no atom moved."], "in_general": "The DFT code finds the band edges self-consistently with spin–orbit coupling, on the ground state's structure. A Rashba or other linear coefficient is half the slope at which the spins' branches part, from where time reversal joins them. In r²SCAN, split-off energies lie typically 5% under the measurements in Carrier and Wei (arXiv:cond-mat/0403409). One giant Rashba splitting matches Sakano's photoemission (arXiv:1205.3005). The gaps are too narrow. The DFT code gives the levels and spins. Our own scripts take their differences and slopes, and take the crystal field out of a split-off energy by Hopfield's model."}, "notes": ["The DFT code calculated the crystal again in r²SCAN with spin–orbit coupling, self-consistently and with no atom moved.", "The crystal has an inversion, which with time reversal keeps every level twofold, so no band's spins are split."], "values": {"band_gap_with_spin–orbit_coupling_in_r²SCAN_in_eV": 0.85, "split-off_energy_of_the_valence_edge_in_r²SCAN_in_eV": null, "spin_splitting_at_the_valence_edge_in_r²SCAN_in_meV": 0, "linear_coefficient_of_the_valence_edge's_spin_splitting_in_r²SCAN_in_eV_Å": 0, "share_of_Rashba's_pattern_in_the_valence_edge's_spins_in_r²SCAN_in_%": 0, "share_of_the_valence_edge's_spins_on_one_axis_in_r²SCAN_in_%": null, "overall_share_of_the_valence_edge's_spins_on_one_axis_in_r²SCAN_in_%": null, "split-off_energy_of_the_conduction_edge_in_r²SCAN_in_eV": null, "spin_splitting_at_the_conduction_edge_in_r²SCAN_in_meV": 0, "linear_coefficient_of_the_conduction_edge's_spin_splitting_in_r²SCAN_in_eV_Å": 0, "share_of_Rashba's_pattern_in_the_conduction_edge's_spins_in_r²SCAN_in_%": 0, "share_of_the_conduction_edge's_spins_on_one_axis_in_r²SCAN_in_%": null, "overall_share_of_the_conduction_edge's_spins_on_one_axis_in_r²SCAN_in_%": null, "valley_splitting_of_the_valence_edge_in_r²SCAN_in_meV": 0}, "structure": {"cell": {"a": 3.552, "c": 5.127}, "sites": [["Pt", "1a", 0, 0, 0], ["S", "2d", "1/3", "2/3", 0.2391]], "relaxed_in": "r²SCAN+rVV10", "starting_structure": "a measured one from the Crystallography Open Database"}, "notes_on_the_results": {"notes": ["Band gap with the coupling: 0.85 eV, indirect, from a point near k = (0, 0.16, 0.18) to a point near k = (0, 0.28, 0.3), against 0.80 eV without it. Here k is in the reciprocal axes of the conventional cell.", "Without the coupling, neither edge is a threefold level that lies clear of the other bands, so no split-off energy is given."]}, "run_times": {"this_calculation": ["r²SCAN single point, 2 runs (3 atoms): 2 s (240 k-points) and 7 s (864 k-points) on 4 vCPUs (Intel Xeon).", "r²SCAN single point with band energies, 3 runs (3 atoms, 450 k-points): from 4 s (bands at 47 k-points) to 11 s (bands at 232 k-points) on 4 vCPUs (Intel Xeon), summing to 21 s.", "r²SCAN+SOC single point with band energies (3 atoms, 288 k-points, with a search for the band edges over many further k-points): 59 s on 4 vCPUs (Intel Xeon).", "Together these used 5.9 vCPU-minutes."]}}